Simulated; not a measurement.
{"formula": "YThPd2", "space_group": "Amm2", "property": "electric field gradients and quadrupole couplings", "method": {"name": "r²SCAN", "program": "our DFT code", "known_error": "In our tests on 74 crystals, 83 quadrupole couplings of various elements lay typically 10% from the measured ones, and within 25% four times in five, though small ones can be far off."}, "notes": ["The gradients are for atoms at rest. Vzz is the tensor's principal value of largest size. A coupling is the size of eQVzz/h, for the isotope's tabulated quadrupole moment Q (Stone, IAEA, INDC(NDS)-0833, 2021). A site's number counts its element's sites in the structure's order.", "Spin–orbit coupling is left out, which can move the gradients at and beside Th. In our tests it moved some heavy elements' by next to nothing, and Bi's in Bi₂Se₃ by over half.", "We haven't compared a gradient at Th with measurement, so the known error doesn't cover it."], "caution": "Some of these results are doubtful; see the notes after them.", "structure": {"cell": {"a": 4.557, "b": 3.79, "c": 10.853}, "sites": [["Y", "2a", 0, 0, 0], ["Th", "2b", 0.5, 0, 0.2733], ["Pd", "2a", 0, 0, 0.7266], ["Pd", "2b", 0.5, 0, 0.5494]], "relaxed_in": "r²SCAN", "starting_structure": "a calculated one from the Alexandria database"}, "values": {"sites": {"Y": {"Vzz_1e21_V_per_m2": -1.71, "asymmetry": 0.22}, "Th": {"Vzz_1e21_V_per_m2": -11.6, "asymmetry": 0.76, "isotope": "229Th", "quadrupole_coupling_size_MHz": 872, "highest_NQR_line_MHz": 240}, "Pd1": {"Vzz_1e21_V_per_m2": 9.51, "asymmetry": 0.77, "Vzz_axis": "along b", "isotope": "105Pd", "quadrupole_coupling_size_MHz": 152, "highest_NQR_line_MHz": 41.7}, "Pd2": {"Vzz_1e21_V_per_m2": -7.16, "asymmetry": 0.16, "Vzz_axis": "along a", "isotope": "105Pd", "quadrupole_coupling_size_MHz": 114, "highest_NQR_line_MHz": 34.1}}}, "ground_state": {"method": "r²SCAN", "program": "our DFT code", "energy_above_hull_meV_per_atom": 0, "magnetic_order": "none"}, "notes_on_the_results": {"notes": ["By Löwdin's projections, Pd1's d orbitals hold 9.21 electrons, and dxy + dx²−y² − (dxz + dyz)/2 − dz² is −0.01, with z along the axis of Vzz; Pd2's d orbitals hold 9.25 electrons, and dxy + dx²−y² − (dxz + dyz)/2 − dz² is −0.02, with z along the axis of Vzz. These counts move charge from anions to cations, so they compare only between sites with like neighbours, and to about 0.03 electron. A positive imbalance makes Vzz more positive, but uneven p orbitals, which aren't counted, often outweigh it.", "The gradient at Pd1 and Pd2 is what is left of large parts that cancel. In our repeats of gradients over 0.3 × 10²¹ V/m² that passed our other checks, our DFT code's and VASP's sizes differed by over a quarter at 3 of 36 sites of Pd and 12 of 55 of Pt.", "At Y and Th, a coarser mesh of k-points may change the gradient by up to a quarter, or by 0.04 × 10²¹ V/m² where it is small."]}, "run_times": {"this_property": ["Our DFT code, r²SCAN single point with electric field gradients, 2 runs (4 atoms): 37 s (4,224 k-points) and 66 s (10,584 k-points) on 16 vCPUs (Intel Xeon).", "Our DFT code, r²SCAN single point (4 atoms, 2,160 k-points): 2.2 min on 4 vCPUs (Intel Xeon).", "Together these used 36 vCPU-minutes."]}}